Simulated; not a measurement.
{"formula": "Ag2ZrF7", "space_group": "C2/c", "property": "electric field gradients and quadrupole couplings", "method": {"name": "r²SCAN", "program": "dft", "known_error": "In our tests on 74 crystals, none a known magnet or with a U, 83 quadrupole couplings lay typically 10% from the measured ones, but small ones can be far off, and in four salts with nearly degenerate d orbitals Fe's Mössbauer splittings were mostly 1.6 to 3 times too large."}, "notes": ["The gradients are for atoms at rest. Vzz is the tensor's principal value of largest size. A coupling is the size of eQVzz/h, for the isotope's tabulated quadrupole moment Q (Stone, IAEA, INDC(NDS)-0833, 2021). A site's number counts its element's sites in the structure's order.", "The gradients are those of the magnetic state, whose order, uneven filling of the orbitals or slight distortion can give a site a gradient or an asymmetry that the structure's symmetry forbids. Where it makes a site's atoms differ, the largest is given. An NQR line leaves out the hyperfine field of that order, which would split it.", "The remaining notes are on the crystal's structure and ground state.", "r²SCAN can choose the wrong magnetic order, or give one to a crystal that really has none."], "caution": "Some of these results are doubtful; see the notes after them.", "values": {"sites": {"Ag": {"Vzz_1e21_V_per_m2": 6.85, "asymmetry": 0.25}, "Zr": {"Vzz_1e21_V_per_m2": -6.09, "asymmetry": 0.5, "Vzz_axis": "at 48° to its shortest bond (to F)", "isotope": "91Zr", "quadrupole_coupling_size_MHz": 25.9, "highest_NQR_line_MHz": 7.44}, "F1": {"Vzz_1e21_V_per_m2": 14.0, "asymmetry": 0.62}, "F2": {"Vzz_1e21_V_per_m2": -5.59, "asymmetry": 0.85}, "F3": {"Vzz_1e21_V_per_m2": 6.19, "asymmetry": 0.69}, "F4": {"Vzz_1e21_V_per_m2": 6.74, "asymmetry": 0.93}}}, "structure": {"cell": {"a": 11.917, "b": 6.282, "c": 7.421, "beta": 120.16}, "sites": [["Ag", "8f", 0.1642, -0.004, 0.228], ["Zr", "4e", 0, 0.5062, 0.25], ["F", "4e", 0, 0.8852, 0.25], ["F", "8f", 0.076, 0.3576, 0.0548], ["F", "8f", 0.1218, 0.2631, 0.4207], ["F", "8f", 0.1845, 0.3681, 0.8259]], "relaxed_in": "r²SCAN", "starting_structure": "a calculated one from the Alexandria database"}, "ground_state": {"method": "r²SCAN", "program": "dft", "energy_above_hull_meV_per_atom": 16, "magnetic_order": "ferromagnetic", "kind_of_order_is_decided_in_this_method": false}, "notes_on_the_results": {"notes": ["Where the asymmetry is near 1, Vzz's sign and axis say little.", "The remaining notes are on the crystal's structure and ground state.", "The magnetic order is undecided, since the lowest states are too close to rank with confidence.", "The gap depends on the order: in r²SCAN and on the same k-points, another state, with opposed spins and no net moment, has a gap that is 0.12 eV wider.", "Without a U, the gap in r²SCAN of a compound with moments on an open d shell can be several times too narrow."]}, "run_times": {"this_property": ["r²SCAN single point with electric field gradients (20 atoms, 180 k-points, spin-polarised): 27 s on 16 vCPUs (AMD EPYC)."]}}